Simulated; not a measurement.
{"formula": "Cu5Au3Zn3", "space_group": "Cm", "property": "electric field gradients and quadrupole couplings", "method": {"name": "r²SCAN", "program": "dft", "known_error": "These runs use's own PAW data, which differ from the ground state's."}, "notes": ["The gradients are for atoms at rest. Vzz is the tensor's principal value of largest size. A coupling is the size of eQVzz/h, for the isotope's tabulated quadrupole moment Q (Stone, IAEA, INDC(NDS)-0833, 2021). A site's number counts its element's sites in the structure's order.", "Spin–orbit coupling is left out, which can move the gradients at and beside Au. In our tests it moved some heavy elements' by next to nothing, and Bi's in Bi₂Se₃ by over half."], "caution": "Some of these results are doubtful; see the notes after them.", "values": {"sites": {"Cu1": {"Vzz_1e21_V_per_m2": 2.51, "asymmetry": 0.1, "isotope": "63Cu", "quadrupole_coupling_size_MHz": 13.3, "highest_NQR_line_MHz": 6.68}, "Cu2": {"Vzz_1e21_V_per_m2": -1.48, "asymmetry": 0.41, "isotope": "63Cu", "quadrupole_coupling_size_MHz": 7.89, "highest_NQR_line_MHz": 4.05}, "Cu3": {"Vzz_1e21_V_per_m2": -2.24, "asymmetry": 0.38, "isotope": "63Cu", "quadrupole_coupling_size_MHz": 11.9, "highest_NQR_line_MHz": 6.09}, "Au1": {"Vzz_1e21_V_per_m2": -4.27, "asymmetry": 0.04, "Vzz_axis": "at 23° to its shortest bond (to Cu)", "isotope": "197Au", "quadrupole_coupling_size_MHz": 56.5, "highest_NQR_line_MHz": 28.3}, "Au2": {"Vzz_1e21_V_per_m2": 19.9, "asymmetry": 0.27, "Vzz_axis": "at 69° to its shortest bond (to Zn)", "isotope": "197Au", "quadrupole_coupling_size_MHz": 264, "highest_NQR_line_MHz": 133}, "Zn1": {"Vzz_1e21_V_per_m2": -1.59, "asymmetry": 0.82, "isotope": "67Zn", "quadrupole_coupling_size_MHz": 4.68, "highest_NQR_line_MHz": 1.28}, "Zn2": {"Vzz_1e21_V_per_m2": 3.59, "asymmetry": 0.52, "isotope": "67Zn", "quadrupole_coupling_size_MHz": 10.6, "highest_NQR_line_MHz": 3.03}}}, "structure": {"cell": {"a": 7.533, "b": 10.114, "c": 4.477, "beta": 113.62}, "sites": [["Cu", "2a", 0, 0, 0], ["Cu", "4b", 0.1643, 0.3648, 0.6125], ["Cu", "4b", 0.2987, 0.1305, 0.3899], ["Au", "2a", 0.6924, 0, 0.1319], ["Au", "4b", 0.4755, 0.2331, 0.9969], ["Zn", "2a", 0.3046, 0, 0.8989], ["Zn", "4b", 0.4928, 0.363, 0.5092]], "relaxed_in": "r²SCAN", "starting_structure": "a calculated one from the Alexandria database"}, "ground_state": {"method": "r²SCAN", "program": "dft", "energy_above_hull_meV_per_atom": 67, "magnetic_order": "none"}, "notes_on_the_results": {"notes": ["At Au1, a coarser mesh of k-points changes the gradient by 7%.", "By Löwdin's projections in the DFT code, Au1's d orbitals hold 9.77 electrons, and dxy + dx²−y² − (dxz + dyz)/2 − dz² is 0.00, with z along the axis of Vzz; Au2's d orbitals hold 9.77 electrons, and dxy + dx²−y² − (dxz + dyz)/2 − dz² is −0.04, with z along the axis of Vzz. These counts move charge from anions to cations, so they compare only between sites with like neighbours, and to about 0.03 electron. A positive imbalance makes Vzz more positive, but uneven p orbitals, which aren't counted, often outweigh it.", "The gradient at Au1 and Au2 is less sure than the known error says. Those of linear gold(I) were 11 to 38% too small, and those of square-planar gold(III) up to 1.9 mm/s off, most of all where the measured one is near zero.", "At Cu1, Cu2, Cu3, Zn1 and Zn2, a coarser mesh of k-points may change the gradient by up to a quarter, or by 0.04 × 10²¹ V/m² where it is small.", "Where the asymmetry is near 1, Vzz's sign and axis say little."]}, "run_times": {"this_property": ["r²SCAN single point with electric field gradients (11 atoms, 1,400 k-points): 36 s on 16 vCPUs (Intel Xeon).", "r²SCAN single point with electric field gradients on a coarser k-mesh as a check (11 atoms, 624 k-points): 1.9 min on 4 vCPUs (Intel Xeon).", "r²SCAN single point (11 atoms, 624 k-points): 42 s on 16 vCPUs (AMD EPYC).", "Together these used 28 vCPU-minutes."]}}